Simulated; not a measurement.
{"material": "amorphous Nb₀.₇Ti₀.₃O₂.₃₅ on InGaAs₂", "family": "amorphous insulators on silicon, germanium and other cubic channels", "design": {"channel": "InGaAs2", "host": "Nb", "guest": "Ti", "share": 0.3, "nitrogen": 0}, "what": "one periodic stack of amorphous Nb₀.₇Ti₀.₃O₂.₃₅ and InGaAs₂(001), with two interfaces", "formula": "Ga24In24Nb28Ti12As40O106", "method": "A stack is periodic, with two abrupt interfaces on InGaAs₂(001), and has no native oxide, interlayer, hydrogen or fixed charge. Both of the channel's faces end in Ga and In. The insulator has just enough extra anions to take the electrons of the faces' cut bonds. The channel is an unstrained, ordered cell of eight atoms, and not a random alloy. The insulator was melted and quenched between the faces by the learned potential PET-MAD, with every mass set to 25 u, under restraints that keep the channel whole, its back bonds free of anions, the anions apart and the film unpolarised. Then r²SCAN relaxed it for up to about eight steps at one k-point, with the channel's inner planes held, and lined up the two sides by the potentials at their atoms. The insulator's edges are medians over 6 cells of the glass alone, which PET-MAD quenched and r²SCAN relaxed. They are from PBE0 with 1/ε∞ of exact exchange, in one snapshot of PET-MAD's zero-point and 300 K vibrations. The channel's edges are HSE06's at r²SCAN's lattice, with the valence edge raised as spin–orbit coupling raises r²SCAN's. The code is our DFT code, but for the channel's lattice and spin–orbit shift and the glass's ε∞, which are VASP's.", "check_against_measurements": {"summary": "This method failed its check, against internal photoemission from one group on 12 channels and photoemission from seven groups on silicon. Between channels, a change in the insulator's conduction edge over the channel's valence edge was 0.68 eV off (root mean square), where 0.5 was allowed and predicting no change gives 0.70. A change of insulator was 0.69 eV off for electrons, against 0.64, and 0.87 for holes, against 0.92. Without silica, both were about twice as far off as predicting no change. Against internal photoemission, the conduction edges of insulators other than silica lay 0.5 eV too low on silicon, on average, and 0.5 eV too high on germanium. Barriers for holes were 0.7 eV too high on average, and Al₂O₃'s and HfO₂'s on silicon 0.9 to 2.3 eV too high. Nine of the alloy channels weren't compared, SiGe among them. The channel's gap, which the barrier for electrons subtracts, is unchecked, as are the density, the permittivity and the bonds.", "properties": {}}, "caveats": ["The potential feels no long-range field, and it sets where the ions near the interface end up, and so the interface's dipole. Melting eight pairs again in r²SCAN moved their mean barriers by up to 0.7 eV, and the standard errors leave that out.", "A stack has a gap if r²SCAN gives it over 0.3 eV at its one k-point. The others are averaged in, and the mean is unsound if they are the majority.", "By our own rule, a cell is partly crystallised if its cations' strongest Bragg peak is over half a perfect crystal's. Glassy ones have 0.15 to 0.4 of it, and some lie between.", "The hybrid's gaps of these glasses can miss those of real films by about 2 eV either way. Silica's is 9.9 eV against a measured 8.9 (Afanas'ev and Stesmans, 2000)."], "this_stack": {"electron_barrier_ev": 1.576, "hole_barrier_ev": 3.216, "r2scan_gap_at_one_k_point_ev": 1.431}, "mean_of_all_stacks": {"electron_barrier_ev": 1.396, "hole_barrier_ev": 3.396, "percent_with_a_gap": 100.0}, "partly_crystallised": false, "strongest_bragg_peak_of_the_cations": 0.203, "mean_atom_of_the_channel_faces": {"bonds_to_insulator_anions": 2.438, "bonds_to_insulator_cations": 0.125, "bonds_along_the_face": 0.0, "share_with_under_four_bonds": 0.0}, "largest_force_left_ev_angstrom": 0.133, "quench_ps": 13.8, "structure_from_learned_potential": {"lattice_angstrom": [[11.782, 0.0, 0.0], [0.0, 11.782, 0.0], [0.0, 0.0, 40.517]], "sites_fractional": [["Ga", 0.9737, 0.9831, 0.3637], ["In", 0.286, 0.2897, 0.3642], ["Ga", 0.0125, 0.5169, 0.3617], ["In", 0.2635, 0.7589, 0.3615], ["Ga", 0.5029, 0.0013, 0.368], ["In", 0.7288, 0.2319, 0.3663], ["Ga", 0.5166, 0.4937, 0.3572], ["In", 0.753, 0.756, 0.3608], ["As", 0.1175, 0.3747, 0.3291], ["As", 0.3873, 0.1286, 0.3305], ["As", 0.1135, 0.8774, 0.3291], ["As", 0.3891, 0.6236, 0.3261], ["As", 0.6225, 0.3637, 0.3233], ["As", 0.8792, 0.1263, 0.3286], ["As", 0.6118, 0.8789, 0.328], ["As", 0.8874, 0.6287, 0.3258], ["Ga", 0.9998, 0.2485, 0.2919], ["In", 0.2509, 0.0043, 0.2926], ["Ga", 0.0025, 0.7532, 0.2906], ["In", 0.2492, 0.5002, 0.2908], ["Ga", 0.498, 0.2472, 0.29], ["In", 0.7494, 0.0004, 0.2911], ["Ga", 0.5006, 0.752, 0.2908], ["In", 0.7525, 0.5007, 0.2902], ["As", 0.1151, 0.125, 0.2544], ["As", 0.385, 0.375, 0.2544], ["As", 0.1151, 0.625, 0.2544], ["As", 0.385, 0.875, 0.2544], ["As", 0.6151, 0.125, 0.2544], ["As", 0.885, 0.375, 0.2544], ["As", 0.6151, 0.625, 0.2544], ["As", 0.885, 0.875, 0.2544], ["Ga", 0.0, 0.0, 0.2181], ["In", 0.25, 0.25, 0.2181], ["Ga", 0.0, 0.5, 0.2181], ["In", 0.25, 0.75, 0.2181], ["Ga", 0.5, 0.0, 0.2181], ["In", 0.75, 0.25, 0.2181], ["Ga", 0.5, 0.5, 0.2181], ["In", 0.75, 0.75, 0.2181], ["As", 0.1151, 0.375, 0.1817], ["As", 0.385, 0.125, 0.1817], ["As", 0.1151, 0.875, 0.1817], ["As", 0.385, 0.625, 0.1817], ["As", 0.6151, 0.375, 0.1817], ["As", 0.885, 0.125, 0.1817], ["As", 0.6151, 0.875, 0.1817], ["As", 0.885, 0.625, 0.1817], ["Ga", 0.0, 0.25, 0.1454], ["In", 0.25, 0.0, 0.1454], ["Ga", 0.0, 0.75, 0.1454], ["In", 0.25, 0.5, 0.1454], ["Ga", 0.5, 0.25, 0.1454], ["In", 0.75, 0.0, 0.1454], ["Ga", 0.5, 0.75, 0.1454], ["In", 0.75, 0.5, 0.1454], ["As", 0.1151, 0.125, 0.109], ["As", 0.385, 0.375, 0.109], ["As", 0.1151, 0.625, 0.109], ["As", 0.385, 0.875, 0.109], ["As", 0.6151, 0.125, 0.109], ["As", 0.885, 0.375, 0.109], ["As", 0.6151, 0.625, 0.109], ["As", 0.885, 0.875, 0.109], ["Ga", 0.9921, 0.0076, 0.0749], ["In", 0.2477, 0.2543, 0.0726], ["Ga", 0.001, 0.4973, 0.0735], ["In", 0.2545, 0.7464, 0.0726], ["Ga", 0.4899, 0.01, 0.0737], ["In", 0.7472, 0.2539, 0.0703], ["Ga", 0.4915, 0.5076, 0.073], ["In", 0.7491, 0.7506, 0.0729], ["As", 0.1121, 0.3785, 0.0367], ["As", 0.3919, 0.1446, 0.035], ["As", 0.1196, 0.8896, 0.0423], ["As", 0.368, 0.6109, 0.0335], ["As", 0.6139, 0.3981, 0.036], ["As", 0.8894, 0.1292, 0.0367], ["As", 0.6064, 0.8815, 0.0408], ["As", 0.886, 0.621, 0.0373], ["Ga", 0.992, 0.2711, 0.9952], ["In", 0.2208, 0.0443, 0.0073], ["Ga", 0.9904, 0.7749, 0.0117], ["In", 0.2363, 0.4714, 0.9892], ["Ga", 0.4844, 0.3088, 0.9975], ["In", 0.7502, 0.9952, 0.0055], ["Ga", 0.5039, 0.7367, 0.0087], ["In", 0.7486, 0.5169, 0.9957], ["O", 0.5483, 0.6873, 0.9075], ["O", 0.3944, 0.1354, 0.8408], ["O", 0.5035, 0.268, 0.4335], ["O", 0.1327, 0.9797, 0.9245], ["O", 0.8717, 0.7222, 0.4664], ["O", 0.8261, 0.3384, 0.9939], ["O", 0.1734, 0.7412, 0.8953], ["O", 0.076, 0.3847, 0.9657], ["O", 0.2871, 0.9358, 0.9715], ["O", 0.5797, 0.1178, 0.8991], ["O", 0.7319, 0.1278, 0.9697], ["Ti", 0.1581, 0.6372, 0.4244], ["Ti", 0.0594, 0.3386, 0.5747], ["O", 0.2567, 0.2926, 0.4149], ["O", 0.1533, 0.4312, 0.5531], ["Ti", 0.3751, 0.0302, 0.487], ["O", 0.9194, 0.2222, 0.8521], ["Nb", 0.3348, 0.03, 0.8694], ["O", 0.149, 0.2087, 0.5809], ["O", 0.1265, 0.3727, 0.4839], ["O", 0.1984, 0.4099, 0.9068], ["O", 0.9866, 0.0202, 0.8768], ["O", 0.8676, 0.2405, 0.4089], ["Ti", 0.9378, 0.2213, 0.8006], ["O", 0.3729, 0.6994, 0.8594], ["Ti", 0.079, 0.8964, 0.8875], ["O", 0.7085, 0.879, 0.9621], ["Nb", 0.7512, 0.9961, 0.8116], ["Ti", 0.6667, 0.9676, 0.8872], ["O", 0.8667, 0.8575, 0.9976], ["O", 0.9997, 0.5689, 0.9226], ["O", 0.3324, 0.3535, 0.4727], ["Nb", 0.4082, 0.9498, 0.9452], ["Nb", 0.3978, 0.4218, 0.4321], ["O", 0.7806, 0.6954, 0.9341], ["O", 0.394, 0.8769, 0.3773], ["O", 0.8976, 0.3854, 0.4669], ["O", 0.2346, 0.7234, 0.809], ["O", 0.2377, 0.5121, 0.8512], ["O", 0.084, 0.2066, 0.9057], ["O", 0.9308, 0.2346, 0.9485], ["Nb", 0.237, 0.1706, 0.5431], ["O", 0.8525, 0.6747, 0.8715], ["O", 0.0733, 0.4765, 0.7688], ["O", 0.8685, 0.6571, 0.7965], ["O", 0.5249, 0.1854, 0.7885], ["O", 0.5844, 0.427, 0.7821], ["O", 0.0861, 0.4514, 0.6976], ["O", 0.2773, 0.7506, 0.4157], ["O", 0.6133, 0.5912, 0.3805], ["O", 0.7534, 0.7319, 0.4123], ["Nb", 0.4767, 0.7948, 0.877], ["O", 0.3261, 0.0424, 0.5316], ["Nb", 0.8735, 0.8557, 0.9472], ["Nb", 0.2937, 0.37, 0.8649], ["O", 0.7602, 0.5327, 0.4444], ["O", 0.3531, 0.0938, 0.9133], ["O", 0.8979, 0.1555, 0.4859], ["Nb", 0.9133, 0.1202, 0.4364], ["O", 0.3659, 0.8909, 0.4669], ["O", 0.3072, 0.5592, 0.5118], ["Nb", 0.9814, 0.2822, 0.4948], ["O", 0.728, 0.1329, 0.4433], ["O", 0.6116, 0.9635, 0.7925], ["Nb", 0.0461, 0.3503, 0.6618], ["Ti", 0.1022, 0.6823, 0.9336], ["O", 0.1427, 0.2425, 0.6619], ["O", 0.9263, 0.3125, 0.6922], ["O", 0.7752, 0.4733, 0.9447], ["Nb", 0.7672, 0.2658, 0.9549], ["Nb", 0.9202, 0.7333, 0.835], ["O", 0.0041, 0.0568, 0.4027], ["O", 0.0158, 0.3871, 0.6157], ["O", 0.4116, 0.4114, 0.3827], ["O", 0.0544, 0.207, 0.4501], ["O", 0.6977, 0.3714, 0.3976], ["Nb", 0.9112, 0.5651, 0.4732], ["Nb", 0.4654, 0.0401, 0.803], ["O", 0.7165, 0.0594, 0.8509], ["Nb", 0.98, 0.3954, 0.7309], ["O", 0.0601, 0.8061, 0.8461], ["O", 0.4772, 0.0807, 0.9611], ["Nb", 0.0603, 0.362, 0.9204], ["O", 0.2819, 0.5306, 0.4315], ["O", 0.4788, 0.8145, 0.9682], ["Ti", 0.2067, 0.2529, 0.4547], ["Nb", 0.4871, 0.2025, 0.9241], ["O", 0.5303, 0.7379, 0.4321], ["Nb", 0.4155, 0.8386, 0.4253], ["O", 0.3597, 0.3553, 0.9765], ["O", 0.498, 0.9849, 0.4178], ["O", 0.514, 0.0789, 0.4774], ["O", 0.7544, 0.2659, 0.9058], ["Ti", 0.6389, 0.6157, 0.4233], ["O", 0.6068, 0.1176, 0.3844], ["Nb", 0.8003, 0.328, 0.8661], ["O", 0.895, 0.3856, 0.8153], ["O", 0.0552, 0.1363, 0.813], ["Ti", 0.0618, 0.1395, 0.8581], ["O", 0.1988, 0.6099, 0.9589], ["O", 0.1048, 0.1413, 0.9791], ["O", 0.8786, 0.8716, 0.3806], ["O", 0.9768, 0.8144, 0.9109], ["Nb", 0.1987, 0.6717, 0.8465], ["O", 0.7869, 0.9192, 0.9061], ["O", 0.1849, 0.0134, 0.8594], ["O", 0.4097, 0.3095, 0.8979], ["O", 0.3293, 0.296, 0.5369], ["O", 0.6204, 0.8477, 0.8593], ["O", 0.5789, 0.2876, 0.9565], ["O", 0.2818, 0.122, 0.4647], ["O", 0.521, 0.5126, 0.4395], ["O", 0.0352, 0.5986, 0.8309], ["Ti", 0.0459, 0.0936, 0.9392], ["Nb", 0.8408, 0.5555, 0.9085], ["Ti", 0.8217, 0.3983, 0.42], ["O", 0.6744, 0.301, 0.8392], ["O", 0.8713, 0.4845, 0.7499], ["O", 0.9167, 0.5552, 0.5153], ["O", 0.1274, 0.6014, 0.3823], ["O", 0.9326, 0.4054, 0.8934], ["O", 0.8781, 0.9586, 0.4471], ["O", 0.194, 0.2608, 0.8535], ["O", 0.9833, 0.2682, 0.7597], ["O", 0.9254, 0.0025, 0.9516], ["Nb", 0.2516, 0.4258, 0.5135], ["O", 0.9242, 0.4703, 0.3957], ["Nb", 0.9535, 0.5163, 0.7946], ["O", 0.0144, 0.7597, 0.9664], ["O", 0.6167, 0.6555, 0.9823], ["Nb", 0.5459, 0.3265, 0.8102], ["O", 0.3663, 0.0057, 0.7746], ["O", 0.7515, 0.4814, 0.8761], ["Nb", 0.6249, 0.7551, 0.9441], ["O", 0.414, 0.3771, 0.8332], ["O", 0.0623, 0.5788, 0.4559], ["O", 0.9583, 0.3091, 0.5406], ["O", 0.4261, 0.9275, 0.8427], ["Nb", 0.8967, 0.8157, 0.4288], ["O", 0.8463, 0.8728, 0.8201], ["O", 0.3565, 0.8858, 0.9006], ["O", 0.0444, 0.7706, 0.4233], ["O", 0.826, 0.1159, 0.7908], ["O", 0.557, 0.8986, 0.9171], ["Nb", 0.577, 0.1314, 0.4348], ["O", 0.1262, 0.1805, 0.513]]}, "structure_after_r2scan": {"lattice_angstrom": [[11.782, 0.0, 0.0], [0.0, 11.782, 0.0], [0.0, 0.0, 40.517]], "sites_fractional": [["Ga", 0.974, 0.9825, 0.3623], ["In", 0.286, 0.2885, 0.363], ["Ga", 0.0176, 0.519, 0.3612], ["In", 0.2578, 0.7552, 0.3618], ["Ga", 0.5012, 0.9979, 0.3674], ["In", 0.7302, 0.2326, 0.366], ["Ga", 0.5158, 0.4948, 0.3556], ["In", 0.7536, 0.7549, 0.3593], ["As", 0.1167, 0.3721, 0.3288], ["As", 0.3879, 0.1279, 0.3299], ["As", 0.1129, 0.8753, 0.3285], ["As", 0.3874, 0.6253, 0.3258], ["As", 0.6219, 0.3623, 0.3228], ["As", 0.8798, 0.1274, 0.328], ["As", 0.6102, 0.8769, 0.3274], ["As", 0.8896, 0.6277, 0.3254], ["Ga", 0.999, 0.2479, 0.2913], ["In", 0.2505, 0.0032, 0.2926], ["Ga", 0.0023, 0.7527, 0.2901], ["In", 0.2486, 0.4991, 0.2909], ["Ga", 0.4975, 0.2465, 0.2897], ["In", 0.749, 0.0001, 0.2912], ["Ga", 0.4997, 0.7509, 0.2904], ["In", 0.7523, 0.5, 0.2904], ["As", 0.1151, 0.125, 0.2544], ["As", 0.385, 0.375, 0.2544], ["As", 0.1151, 0.625, 0.2544], ["As", 0.385, 0.875, 0.2544], ["As", 0.6151, 0.125, 0.2544], ["As", 0.885, 0.375, 0.2544], ["As", 0.6151, 0.625, 0.2544], ["As", 0.885, 0.875, 0.2544], ["Ga", 0.0, 0.0, 0.2181], ["In", 0.25, 0.25, 0.2181], ["Ga", 0.0, 0.5, 0.2181], ["In", 0.25, 0.75, 0.2181], ["Ga", 0.5, 0.0, 0.2181], ["In", 0.75, 0.25, 0.2181], ["Ga", 0.5, 0.5, 0.2181], ["In", 0.75, 0.75, 0.2181], ["As", 0.1151, 0.375, 0.1817], ["As", 0.385, 0.125, 0.1817], ["As", 0.1151, 0.875, 0.1817], ["As", 0.385, 0.625, 0.1817], ["As", 0.6151, 0.375, 0.1817], ["As", 0.885, 0.125, 0.1817], ["As", 0.6151, 0.875, 0.1817], ["As", 0.885, 0.625, 0.1817], ["Ga", 0.0, 0.25, 0.1454], ["In", 0.25, 0.0, 0.1454], ["Ga", 0.0, 0.75, 0.1454], ["In", 0.25, 0.5, 0.1454], ["Ga", 0.5, 0.25, 0.1454], ["In", 0.75, 0.0, 0.1454], ["Ga", 0.5, 0.75, 0.1454], ["In", 0.75, 0.5, 0.1454], ["As", 0.1151, 0.125, 0.109], ["As", 0.385, 0.375, 0.109], ["As", 0.1151, 0.625, 0.109], ["As", 0.385, 0.875, 0.109], ["As", 0.6151, 0.125, 0.109], ["As", 0.885, 0.375, 0.109], ["As", 0.6151, 0.625, 0.109], ["As", 0.885, 0.875, 0.109], ["Ga", 0.9971, 0.0037, 0.0741], ["In", 0.2541, 0.2483, 0.0723], ["Ga", 0.003, 0.4939, 0.0732], ["In", 0.258, 0.7426, 0.0726], ["Ga", 0.4961, 0.0035, 0.0732], ["In", 0.7511, 0.2515, 0.0699], ["Ga", 0.4924, 0.5048, 0.0729], ["In", 0.7535, 0.7453, 0.0727], ["As", 0.1179, 0.3733, 0.0362], ["As", 0.3992, 0.1367, 0.0339], ["As", 0.1219, 0.8806, 0.0411], ["As", 0.3695, 0.606, 0.0326], ["As", 0.6127, 0.3925, 0.0366], ["As", 0.8945, 0.1255, 0.0353], ["As", 0.6092, 0.872, 0.0391], ["As", 0.8867, 0.6124, 0.0357], ["Ga", 0.0224, 0.2452, 0.9943], ["In", 0.2357, 0.0253, 0.0064], ["Ga", 0.9966, 0.7617, 0.0098], ["In", 0.2458, 0.462, 0.9886], ["Ga", 0.4907, 0.2978, 0.9965], ["In", 0.7584, 0.9818, 0.0053], ["Ga", 0.5102, 0.725, 0.0069], ["In", 0.747, 0.5043, 0.9947], ["O", 0.5608, 0.6684, 0.9047], ["O", 0.4105, 0.1118, 0.8372], ["O", 0.5066, 0.2651, 0.4312], ["O", 0.1411, 0.9681, 0.9204], ["O", 0.8744, 0.7231, 0.4651], ["O", 0.7927, 0.324, 0.9928], ["O", 0.1822, 0.7198, 0.893], ["O", 0.0961, 0.3684, 0.9641], ["O", 0.2928, 0.9174, 0.9689], ["O", 0.5904, 0.0997, 0.898], ["O", 0.7381, 0.102, 0.9671], ["Ti", 0.1673, 0.6275, 0.4242], ["Ti", 0.0697, 0.3361, 0.5721], ["O", 0.2617, 0.2864, 0.4138], ["O", 0.1633, 0.4303, 0.5507], ["Ti", 0.3841, 0.0242, 0.4848], ["O", 0.9258, 0.2023, 0.8495], ["Nb", 0.3457, 0.0114, 0.8664], ["O", 0.1606, 0.2083, 0.5783], ["O", 0.1327, 0.373, 0.481], ["O", 0.2052, 0.3862, 0.9038], ["O", 0.9951, 0.9957, 0.8698], ["O", 0.8735, 0.2399, 0.4073], ["Ti", 0.9453, 0.2017, 0.7978], ["O", 0.3843, 0.6794, 0.8574], ["Ti", 0.0887, 0.8778, 0.8841], ["O", 0.718, 0.8603, 0.9599], ["Nb", 0.7627, 0.9717, 0.8098], ["Ti", 0.6752, 0.9511, 0.8853], ["O", 0.8805, 0.8541, 0.9945], ["O", 0.0126, 0.5421, 0.9209], ["O", 0.3397, 0.3444, 0.4713], ["Nb", 0.4148, 0.9305, 0.9428], ["Nb", 0.4054, 0.4127, 0.4304], ["O", 0.7906, 0.6827, 0.9307], ["O", 0.39, 0.8751, 0.3769], ["O", 0.9047, 0.3851, 0.4659], ["O", 0.2469, 0.6952, 0.8066], ["O", 0.2531, 0.488, 0.8491], ["O", 0.0761, 0.1926, 0.9031], ["O", 0.9411, 0.2262, 0.9517], ["Nb", 0.2516, 0.1698, 0.5414], ["O", 0.8686, 0.6522, 0.8687], ["O", 0.0937, 0.4433, 0.7667], ["O", 0.8912, 0.6358, 0.7934], ["O", 0.5398, 0.1571, 0.7854], ["O", 0.5899, 0.3967, 0.7774], ["O", 0.1095, 0.4026, 0.6952], ["O", 0.2801, 0.7458, 0.4156], ["O", 0.6161, 0.5899, 0.3782], ["O", 0.759, 0.7254, 0.4103], ["Nb", 0.4877, 0.7755, 0.875], ["O", 0.3375, 0.0411, 0.5289], ["Nb", 0.8818, 0.8404, 0.9452], ["Nb", 0.3089, 0.3455, 0.8629], ["O", 0.7643, 0.5302, 0.4438], ["O", 0.3632, 0.0754, 0.9101], ["O", 0.905, 0.1555, 0.4843], ["Nb", 0.92, 0.1188, 0.4346], ["O", 0.3746, 0.8822, 0.4665], ["O", 0.315, 0.5545, 0.507], ["Nb", 0.9892, 0.2818, 0.4929], ["O", 0.7326, 0.1307, 0.4408], ["O", 0.626, 0.9357, 0.7897], ["Nb", 0.0415, 0.3243, 0.6583], ["Ti", 0.1089, 0.6645, 0.9312], ["O", 0.1032, 0.1939, 0.6561], ["O", 0.9174, 0.3127, 0.6891], ["O", 0.7853, 0.466, 0.9429], ["Nb", 0.7722, 0.2433, 0.955], ["Nb", 0.9363, 0.7115, 0.8322], ["O", 0.0099, 0.0577, 0.4006], ["O", 0.0256, 0.3801, 0.6134], ["O", 0.4129, 0.4089, 0.3812], ["O", 0.0609, 0.2041, 0.4487], ["O", 0.7038, 0.3736, 0.397], ["Nb", 0.9132, 0.5675, 0.4722], ["Nb", 0.4794, 0.0117, 0.7998], ["O", 0.7236, 0.0406, 0.848], ["Nb", 0.993, 0.3695, 0.7283], ["O", 0.0763, 0.7839, 0.8431], ["O", 0.4805, 0.0625, 0.9592], ["Nb", 0.0675, 0.3533, 0.9194], ["O", 0.2832, 0.5211, 0.4304], ["O", 0.4863, 0.7979, 0.9656], ["Ti", 0.2144, 0.2453, 0.4539], ["Nb", 0.4962, 0.1828, 0.9229], ["O", 0.5361, 0.7343, 0.4295], ["Nb", 0.4191, 0.8337, 0.4242], ["O", 0.368, 0.347, 0.9752], ["O", 0.5009, 0.9815, 0.4163], ["O", 0.5225, 0.0752, 0.4756], ["O", 0.7628, 0.2474, 0.9047], ["Ti", 0.6444, 0.6121, 0.4212], ["O", 0.6081, 0.1153, 0.3828], ["Nb", 0.8076, 0.3067, 0.8652], ["O", 0.9103, 0.3641, 0.811], ["O", 0.068, 0.1267, 0.8105], ["Ti", 0.07, 0.1223, 0.856], ["O", 0.2074, 0.5965, 0.9563], ["O", 0.1213, 0.1239, 0.9773], ["O", 0.8758, 0.8737, 0.3791], ["O", 0.9883, 0.7986, 0.9084], ["Nb", 0.2136, 0.6474, 0.8448], ["O", 0.7961, 0.9027, 0.9035], ["O", 0.1962, 0.9946, 0.8562], ["O", 0.4212, 0.2913, 0.8961], ["O", 0.3416, 0.2952, 0.5351], ["O", 0.6301, 0.8308, 0.8573], ["O", 0.5834, 0.2683, 0.9554], ["O", 0.2896, 0.1112, 0.4612], ["O", 0.5246, 0.5076, 0.4371], ["O", 0.0525, 0.574, 0.829], ["Ti", 0.0566, 0.0795, 0.9372], ["Nb", 0.849, 0.5356, 0.9059], ["Ti", 0.8286, 0.3976, 0.4193], ["O", 0.6877, 0.2831, 0.8356], ["O", 0.8949, 0.4709, 0.7471], ["O", 0.9158, 0.5562, 0.5142], ["O", 0.1365, 0.6006, 0.3807], ["O", 0.9392, 0.3889, 0.8897], ["O", 0.8854, 0.959, 0.4453], ["O", 0.2114, 0.2317, 0.8535], ["O", 0.9847, 0.2401, 0.7552], ["O", 0.9353, 0.9899, 0.9464], ["Nb", 0.2585, 0.4221, 0.5108], ["O", 0.9312, 0.472, 0.3957], ["Nb", 0.9767, 0.4932, 0.792], ["O", 0.0173, 0.7404, 0.9641], ["O", 0.6219, 0.6406, 0.9804], ["Nb", 0.5564, 0.299, 0.8067], ["O", 0.3792, 0.9788, 0.7716], ["O", 0.7556, 0.4614, 0.8747], ["Nb", 0.6351, 0.7373, 0.9418], ["O", 0.4239, 0.3483, 0.8298], ["O", 0.0655, 0.5809, 0.4554], ["O", 0.9671, 0.3046, 0.539], ["O", 0.4344, 0.905, 0.8398], ["Nb", 0.9001, 0.8148, 0.4268], ["O", 0.8576, 0.8489, 0.8187], ["O", 0.366, 0.8672, 0.8978], ["O", 0.0442, 0.7687, 0.4203], ["O", 0.837, 0.0914, 0.789], ["O", 0.5655, 0.88, 0.9148], ["Nb", 0.5817, 0.1276, 0.4328], ["O", 0.144, 0.1852, 0.5102]]}, "definitions": "The barrier for holes is the channel's valence edge less the insulator's, and that for electrons is the insulator's conduction edge less the channel's. By our own rule, the glass's valence edge passes over one filled level for every 20 anions, which in oxides usually puts it 0.2 to 0.7 eV under the highest, and with nitrogen can put it further. Its conduction edge passes over up to as many empty levels that are spread over fewer than ten atoms.", "run_times": ["r²SCAN and HSE06 on the channel's crystal in our DFT code (8 atoms): 279 s on 16 vCPUs (AMD EPYC).", "melt, quench and vibrations of the glass with PET-MAD, 6 runs (104 atoms): 1,770 to 3,631 s each on 4 vCPUs (AMD EPYC).", "r²SCAN relaxation of the glass in our DFT code, 6 runs (104 atoms): 393 to 1,127 s each on 16 vCPUs (AMD EPYC, Intel Xeon).", "levels of the glass in our DFT code, once with HSE06 and twice with dielectric-dependent PBE0, 6 runs (104 atoms): 400 to 1,163 s each on 16 vCPUs (AMD EPYC, Intel Xeon).", "melt and quench of the insulator on the channel with PET-MAD, 10 runs (234 atoms): 560 to 1,214 s each on 16 vCPUs (AMD EPYC, Intel Xeon).", "r²SCAN relaxation of the stack in our DFT code, 10 runs (234 atoms): 339 to 1,040 s each on 16 vCPUs (AMD EPYC, Intel Xeon)."]}